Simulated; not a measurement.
{"formula": "LiSr2NTe", "space_group": "P4/mmm", "property": "refractive index and optical absorption", "method": {"name": "r²SCAN by independent particles, moved to HSE06's gap, without excitons, local fields, phonons or spin–orbit coupling", "program": "dft", "known_error": "In our tests on 54 crystals with direct gaps over 1.2 eV, it missed the refractive index measured below the gap by 3% on average, while Abbe numbers were about a quarter too high, and absorption near the edge was often only half the measured."}, "caution": "Some of these results are doubtful; see the notes after them.", "structure": {"cell": {"a": 5.27, "c": 4.288}, "sites": [["Li", "1a", 0, 0, 0], ["Sr", "2e", 0, 0.5, 0.5], ["N", "1b", 0, 0, 0.5], ["Te", "1c", 0.5, 0.5, 0]], "relaxed_in": "r²SCAN", "starting_structure": "a calculated one from the Alexandria database"}, "values": {"refractive_index_at_long_wavelengths": 2.49, "electronic_permittivity": 6.18, "refractive_index_at_589_nm": 2.63, "refractive_index_at_589_nm_by_polarisation": {"across c": 2.65, "along c": 2.58}, "birefringence_at_long_wavelengths": 0.203, "birefringence_at_589_nm": 0.073, "abbe_number": null, "onset_of_direct_absorption_at_1_per_μm_eV": 0.99, "onset_above_band_gap_eV": 0.03, "onset_of_direct_absorption_at_10_per_μm_eV": 2.82, "direct_absorption_at_589_nm_per_μm": 2.4, "efficiency_of_an_ideal_solar_cell_0.5_μm_thick_by_direct_absorption_percent": 27.2}, "ground_state": {"method": "r²SCAN", "program": "dft", "energy_above_hull_meV_per_atom": 40, "magnetic_order": "none"}, "notes_on_the_results": {"notes": ["Every transition is moved up by 0.54 eV, which makes the least direct gap 0.96 eV, as in HSE06. That is also its band gap.", "The transition across r²SCAN's least direct gap, at Γ, is weak: its Kane energy 2|p|²/m is 0.79 eV, as a mean over polarisations (1.2 across c and 0.00 along c). That is summed over the 2 transitions within about 0.03 eV of the lowest. The first transition at that point whose mean Kane energy is 1 eV or more lies 1.55 eV higher.", "Some polarisation reaches 1 per μm at 0.98 eV, and at 2.17 eV all of them do, a spread of 1.19 eV. By axis, it is first reached at 0.98 eV across c and 2.17 eV along c.", "Up to 8 eV, the mean ε₂, smoothed by 0.1 eV, has peaks of 0.80 at 1.2 eV, 7.5 at 4.7 eV and 7.4 at 6.8 eV.", "Light of 589 nm lies above the direct gap, so the index there is the real part of a complex one, which we haven't tested and which can change fast with the wavelength. The mean index rises by 0.2913 from 656 to 486 nm, for an Abbe number of 5.6, which doesn't count, since the crystal absorbs at or near those wavelengths.", "Sunlight (AM1.5G) offers 50.4 mA/cm² above the band gap of 0.96 eV, of which a film 500 nm thick on a mirror, with no reflection at its front, absorbs 44.1. With only the radiative loss of a perfect absorber with that gap, a film's efficiency would be 27.2%. That is as uncertain as the absorption near the edge.", "The shift exceeds the gap that it corrects, so the strength of the absorption near the edge is uncertain. If p, d or f levels of Te form a band edge, spin–orbit coupling mixes them, which can brighten a weak or forbidden transition, though not one that parity forbids, and can shrink the spread between polarisations.", "The onsets share the error of HSE06's gap. In our tests on 27 semiconductors to which it gave under 1 eV, HSE06 missed the measured gap by 0.2 eV on average.", "The remaining notes are on the crystal's structure and ground state.", "In r²SCAN, a gap as narrow as this crystal's is often half the real one, or less."]}, "run_times": {"this_property": ["HSE06 single point with band energies (5 atoms, 175 k-points, bands at 2 k-points): 9 s on 16 vCPUs (AMD EPYC).", "r²SCAN single point with independent-particle optics (5 atoms, 256 k-points, 55 bands, k·p interpolation between the k-points): 30 s on 4 vCPUs (Intel Xeon).", "r²SCAN single point with independent-particle optics (5 atoms, 256 k-points, 1 k-point for the optics, 17 empty bands): 10 s on 4 vCPUs (Intel Xeon).", "Together these used 5.1 vCPU-minutes."]}}